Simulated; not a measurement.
{"formula": "MgRuAs", "space_group": "P-62m", "property": "orbital make-up of the electronic states", "method": {"name": "r²SCAN, with Löwdin's projections of the states", "program": "our DFT code", "known_error": "In our tests on 61 crystals, our DFT code and VASP agreed within 0.05 eV on a centre and 1 point on a share nine times in ten, but another choice of orbitals often changes a share by 10 to 60% of itself, and typically moves a centre by 0.1 eV, or by 0.3 for an early metal's d and 0.7 for a metal's p."}, "notes": ["Our DFT code projects the states on free atoms' orbitals, made orthogonal by Löwdin's method, and our own script averages over energy, so counts and shares are approximate.", "A shell's centre is the mean energy of the middle 80% of its filled states, over all its element's atoms, and its marks are the means around their 10% and 90% points. Its count includes its share of the bonds, so a formally empty shell has one too.", "Energies are from the Fermi level, and states are counted down to −12 eV, or −17 for As 4s and As 4p. A shell may have gaps between its marks, so its centre is a mean and needn't be a level. Weight in a distant band can pull a mark far out, and the centre too.", "Densities of states are of both spins, and are converged to about 5%, except beside narrow peaks and in dips. Those at the Fermi level are averaged over about 0.1 eV, so beside a steep edge they take in its tail.", "The rest of the states lies in shells that aren't named, such as most elements' outer s, or in no orbital, as between the atoms. Most metals' empty p shells aren't projected on, so their neighbours' counts and shares take in part of that weight."], "caution": "The crystal's structure or ground state is in some doubt; see the notes after the results.", "structure": {"cell": {"a": 6.702, "c": 3.605}, "sites": [["Mg", "3f", 0.4017, 0, 0], ["Ru", "3g", 0.749, 0, 0.5], ["As", "1a", 0, 0, 0], ["As", "2d", "1/3", "2/3", 0.5]], "relaxed_in": "r²SCAN", "starting_structure": "a calculated one from the Alexandria database"}, "values": {"filled_shells": {"Ru 4d": {"electrons_per_atom": 7.6, "centre_eV": -2.3, "lower_mark_eV": -5.2, "upper_mark_eV": -0.7}, "As 4s": {"electrons_per_atom": 1.6, "centre_eV": -12.21, "lower_mark_eV": -13.1, "upper_mark_eV": -8.6}, "As 4p": {"electrons_per_atom": 4.0, "centre_eV": -4.44, "lower_mark_eV": -6.4, "upper_mark_eV": -1.2}}, "states_at_the_fermi_level_per_eV_per_atom": 0.31, "mean_states_per_eV_per_atom_in_ranges_from_the_fermi_level": {"−1.5 to 0 eV": 0.69, "−0.3 to 0 eV": 0.56, "0 to 0.3 eV": 0.35, "0 to 1.5 eV": 0.35}, "shares_at_the_fermi_level_percent": {"Ru 4d": 60, "As 4p": 31, "As 4s": 1, "the rest": 8}, "states_at_the_fermi_level_per_eV_per_atom_of_its_element": {"Ru 4d": 0.57, "As 4s": 0.008, "As 4p": 0.29}}, "ground_state": {"method": "r²SCAN", "program": "our DFT code", "energy_above_hull_meV_per_atom": 81, "magnetic_order": "none"}, "notes_on_the_results": {"notes": ["Within 1.5 eV of the Fermi level the density of states, per eV and atom and averaged over about 0.1 eV, is highest (1.11) at −1.05 eV. It stays above half of that from −2.63 to −0.83 eV, which reaches beyond those 1.5 eV. Within 1.5 eV of the Fermi level it is lowest (0.23) at +0.85 eV.", "The remaining notes are on the crystal's structure and ground state.", "Another structure of this formula, one from Alexandria in space group P4/nmm, lies 25 meV per atom below the crystal."]}, "run_times": {"this_property": ["Our DFT code, r²SCAN single point with density of states (9 atoms, 360 k-points, 2,592-point k-mesh for the density of states): 34 s on 16 vCPUs (Intel Xeon)."]}}